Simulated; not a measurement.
{"formula": "Na7Co2O6", "space_group": "C2/c", "property": "the band gap in LAK, TASK, mTASK or HLE17, semilocal stand-ins for a hybrid", "method": {"name": "a meta-GGA made for gaps, starting from the crystal as relaxed in r²SCAN", "program": "VASP 6.6.1", "settings": {"functional": "mTASK"}, "run_in": "mTASK", "in_general": "Each meta-GGA is self-consistent on the ground state's structure and magnetic order, without spin–orbit coupling. Against measured gaps, our mean signed errors for s–p semiconductors and for insulators over 4.5 eV were: TASK +0.1 and −0.5 eV, mTASK +0.4 and +0.5, LAK −0.2 and −2.4, HLE17 −0.3 and −1.7, and r²SCAN −0.6 and −2.5. All were low for oxides with empty d shells, and TASK averaged −0.7 in oxides and fluorides. VASP gives the levels, and our own scripts find the band edges. Any check in GPAW calls Libxc through a wrapper of our own for LAK and HLE17, and makes some of its PAW files afresh.", "caveats": ["The ground state's runs didn't search the filling of the open d or f shell, so a state of lower energy, perhaps with a gap, may have been missed."]}, "values": {"band_gap_in_mTASK_in_eV": 0, "excess_of_the_least_direct_gap_over_the_band_gap_in_mTASK_in_eV": null}, "structure": {"cell": {"a": 14.561, "b": 5.709, "c": 10.491, "beta": 105.27}, "sites": [["Na", "4e", 0, 0.0727, 0.25], ["Na", "8f", 0.0598, 0.362, 0.6508], ["Na", "8f", 0.1678, 0.4071, 0.4053], ["Na", "8f", 0.2251, 0.0343, 0.8069], ["Co", "8f", 0.1249, 0.1143, 0.0388], ["O", "8f", 0.0955, 0.2301, 0.8749], ["O", "8f", 0.1209, 0.2712, 0.1883], ["O", "8f", 0.1751, 0.1739, 0.5838]], "relaxed_in": "r²SCAN", "starting_structure": "a measured one from the Crystallography Open Database"}, "notes_on_the_results": {"notes": ["Band gap in mTASK, by VASP, on the structure and in the magnetic order that r²SCAN gave: none, so it is a metal. It keeps the ground state's symmetry and order of moments, so a gapped state with the orbitals or the charges ordered otherwise would be missed.", "Band gap in r²SCAN itself, by our DFT code in the ground state: none, so it is a metal.", "Moments within atomic spheres in mTASK: Co 2.62 μB (r²SCAN has 2.48), O 0.25 μB (r²SCAN has 0.25)."]}, "run_times": {"this_calculation": ["VASP, mTASK ground state and band-edge search, including its r²SCAN start (30 atoms, 60 k-points, spin-polarised): 60 min on 16 vCPUs (Intel Xeon)."]}}